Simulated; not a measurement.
{"material": "amorphous Al₂Zr₂O₇ on monolayer WS₂", "family": "amorphous insulators on monolayer channels", "design": {"channel": "WS2", "host": "Al", "guest": "Zr", "share": 0.5, "nitrogen": 0}, "what": "one periodic stack of amorphous Al₂Zr₂O₇ and monolayer WS₂, with two interfaces", "formula": "Al22W12Zr22H8O81S24", "method": "A stack is periodic, with one perfect trigonal prismatic sheet of 12 formula units between the two faces of a film of the insulator. The film was melted and quenched alone by the learned potential PET-MAD, with every mass set to 25 u, and four hydrogens on each face, which extra anions balance (two H₂O in an oxide). Restraints kept it within 21 Å, the anions apart, and each hydrogen on an anion near its face. That potential, with D3's dispersion, laid the sheet on the film and set the stack's height. Then r²SCAN+rVV10 relaxed its atoms for up to about eight steps at Γ, and r²SCAN at one other k-point lined up the sheet and the film's middle by the potentials at their atoms. The insulator's edges are medians over 6 cells of the glass alone, which PET-MAD quenched and r²SCAN relaxed. They are from PBE0 with 1/ε∞ of exact exchange, in one snapshot of PET-MAD's zero-point and 300 K vibrations. The sheet is cut from the 2H crystal, as r²SCAN+rVV10 relaxes that. Its edges are the free sheet's in HSE06, each moved as spin–orbit coupling moves r²SCAN's. The code is our DFT code, but for the crystal, the spin–orbit shifts and the glass's ε∞, which are VASP's.", "check_against_measurements": {"summary": "This method failed its check, against 20 barriers for holes by photoemission on MoS₂ and WS₂ of one or more layers. A change of insulator was 1.31 eV off (root mean square), where 0.5 was allowed and predicting no change gives 1.28. The values were 1.0 eV off, and the worst, one each of TiO₂ and ZnO, 2.5 eV. Three changes of channel on silica were 0.95 eV off, against 0.57. Six conduction edges by internal photoemission were from 0.4 eV too low to 1.4 eV too high. These figures are from before hydrogen was tethered to the anions in the melt. The channel's gap, which the barrier for electrons subtracts, is unchecked, as are the density, the permittivity and the bonds.", "properties": {}}, "caveats": ["The barriers rest on the dipoles of the film's faces, which the potential and the assumed amount of hydrogen set, and the standard errors leave that out. The potential feels no long-range field, and nothing keeps a film unpolarised. So a stack's barriers are for the film's middle, between faces whose own can differ by 2 eV. An insulator that is grown on a sheet may meet it quite differently, and its screening of the sheet's gap isn't included.", "A stack has a gap if r²SCAN gives it over 0.3 eV at its one k-point. The others are averaged in, and the mean is unsound if they are the majority.", "By our own rule, a cell is partly crystallised if its cations' strongest Bragg peak is over half a perfect crystal's. Glassy ones have 0.15 to 0.4 of it, and some lie between.", "The hybrid's gaps of these glasses can miss those of real films by about 2 eV either way. Silica's is 9.9 eV against a measured 8.9 (Afanas'ev and Stesmans, 2000).", "The quick quench leaves defects in some films, such as molecules of water, or silicon with under four anions."], "against_photoemission": "This very pair wasn't compared. In the check's Al₂O₃ on monolayer WS₂, the barrier for holes is 0.32 eV above one group's measured value. In the check's ZrO₂ on monolayer WS₂, the barrier for holes is 0.57 eV below one group's measured value. This design may miss by another amount.", "this_stack": {"electron_barrier_ev": 2.357, "hole_barrier_ev": 1.889, "r2scan_gap_at_one_k_point_ev": 2.473}, "mean_of_all_stacks": {"electron_barrier_ev": 1.801, "hole_barrier_ev": 2.442, "percent_with_a_gap": 100.0}, "partly_crystallised": false, "strongest_bragg_peak_of_the_cations": 0.314, "closest_pair_across_without_hydrogen": {"atoms": "S–O", "angstrom": 2.99}, "hydrogens_on_no_anion": 0, "oxygens_with_two_or_more_hydrogens": 0, "quench_ps": 14.4, "structure_from_learned_potential": {"lattice_angstrom": [[10.97, 0.0, 0.0], [-5.485, 9.5, 0.0], [0.0, 0.0, 25.402]], "sites_fractional": [["W", 0.1777, 0.6718, 0.0641], ["S", 0.8445, 0.3381, 0.0024], ["S", 0.8432, 0.3375, 0.1256], ["W", 0.3446, 0.004, 0.0631], ["S", 0.0109, 0.6698, 0.0025], ["S", 0.0102, 0.6717, 0.1254], ["W", 0.1772, 0.1704, 0.0632], ["S", 0.8444, 0.8385, 0.002], ["S", 0.8447, 0.8388, 0.1228], ["W", 0.3444, 0.5043, 0.0635], ["S", 0.0109, 0.1718, 0.0019], ["S", 0.0108, 0.1699, 0.1249], ["W", 0.5107, 0.8378, 0.0631], ["S", 0.1765, 0.5044, 0.0032], ["S", 0.1782, 0.5045, 0.1252], ["W", 0.5105, 0.337, 0.0637], ["S", 0.1773, 0.0039, 0.0015], ["S", 0.178, 0.0043, 0.1242], ["W", 0.6764, 0.6703, 0.0625], ["S", 0.3443, 0.3375, 0.0022], ["S", 0.3434, 0.3372, 0.1248], ["W", 0.8435, 0.0057, 0.063], ["S", 0.5102, 0.6702, 0.0014], ["S", 0.511, 0.6713, 0.1244], ["W", 0.6774, 0.1707, 0.0635], ["S", 0.3434, 0.8367, 0.0017], ["S", 0.3451, 0.8386, 0.125], ["W", 0.8443, 0.504, 0.0639], ["S", 0.5113, 0.1715, 0.0018], ["S", 0.5104, 0.1708, 0.1249], ["W", 0.0119, 0.8373, 0.063], ["S", 0.6778, 0.503, 0.0024], ["S", 0.6766, 0.505, 0.1248], ["W", 0.0099, 0.3371, 0.0641], ["S", 0.6775, 0.0047, 0.0015], ["S", 0.6771, 0.004, 0.1249], ["Zr", 0.3546, 0.3155, 0.3148], ["Zr", 0.9102, 0.4335, 0.5638], ["Al", 0.6504, 0.9672, 0.7188], ["Zr", 0.1221, 0.0602, 0.6988], ["O", 0.7018, 0.6889, 0.3245], ["O", 0.6517, 0.2578, 0.3442], ["O", 0.7714, 0.5015, 0.5976], ["O", 0.688, 0.3588, 0.4509], ["Al", 0.7999, 0.8884, 0.5604], ["Al", 0.5119, 0.4898, 0.6757], ["Al", 0.8977, 0.1007, 0.7741], ["O", 0.2596, 0.7315, 0.4971], ["O", 0.4056, 0.2056, 0.5827], ["Al", 0.3231, 0.8948, 0.7006], ["O", 0.8565, 0.3304, 0.2778], ["O", 0.7994, 0.0237, 0.2466], ["O", 0.5685, 0.5213, 0.4093], ["Zr", 0.1375, 0.576, 0.4403], ["Zr", 0.0744, 0.216, 0.4968], ["O", 0.5056, 0.0387, 0.4158], ["O", 0.0298, 0.6791, 0.4182], ["O", 0.5822, 0.2931, 0.6534], ["O", 0.718, 0.3633, 0.858], ["Zr", 0.3118, 0.9463, 0.4672], ["O", 0.7938, 0.0113, 0.5988], ["O", 0.0844, 0.1678, 0.7545], ["O", 0.9556, 0.4814, 0.4843], ["O", 0.5229, 0.4728, 0.8899], ["O", 0.1181, 0.49, 0.7191], ["O", 0.0266, 0.1283, 0.4187], ["Zr", 0.0104, 0.7599, 0.6305], ["O", 0.8359, 0.0981, 0.7045], ["O", 0.2175, 0.4147, 0.8886], ["O", 0.4996, 0.9545, 0.6932], ["O", 0.557, 0.4294, 0.5377], ["Zr", 0.4815, 0.7611, 0.5015], ["O", 0.6342, 0.8063, 0.4329], ["Zr", 0.8314, 0.8849, 0.286], ["O", 0.7884, 0.5233, 0.2524], ["O", 0.5254, 0.0007, 0.2961], ["O", 0.7608, 0.9582, 0.3437], ["O", 0.5966, 0.2589, 0.7518], ["O", 0.0207, 0.9772, 0.234], ["O", 0.9531, 0.6189, 0.6876], ["Al", 0.6875, 0.7003, 0.3945], ["O", 0.7141, 0.7278, 0.2294], ["O", 0.404, 0.7326, 0.5869], ["O", 0.3067, 0.0526, 0.7086], ["O", 0.8714, 0.3428, 0.6392], ["Zr", 0.4406, 0.0743, 0.3467], ["O", 0.2258, 0.7909, 0.7532], ["Zr", 0.7337, 0.5495, 0.8491], ["Al", 0.5934, 0.324, 0.5845], ["O", 0.2622, 0.4342, 0.795], ["O", 0.3125, 0.1133, 0.2896], ["O", 0.8595, 0.2137, 0.3641], ["Zr", 0.9199, 0.1886, 0.6327], ["O", 0.8406, 0.9215, 0.7854], ["Al", 0.6668, 0.5754, 0.2688], ["O", 0.1886, 0.1529, 0.5354], ["O", 0.5096, 0.9509, 0.5052], ["O", 0.2978, 0.4231, 0.3654], ["O", 0.8746, 0.6535, 0.7914], ["O", 0.4202, 0.1513, 0.4847], ["O", 0.9396, 0.2453, 0.8189], ["O", 0.8192, 0.6432, 0.4939], ["Al", 0.8535, 0.384, 0.3465], ["Zr", 0.2158, 0.3898, 0.7155], ["Al", 0.6198, 0.3787, 0.3903], ["O", 0.2503, 0.9261, 0.3829], ["O", 0.865, 0.4026, 0.7523], ["Zr", 0.055, 0.6112, 0.7623], ["O", 0.6411, 0.7438, 0.5362], ["Al", 0.1031, 0.3961, 0.834], ["Zr", 0.0755, 0.3003, 0.3711], ["O", 0.5735, 0.5939, 0.6177], ["Al", 0.0599, 0.847, 0.3915], ["O", 0.0446, 0.4732, 0.3653], ["O", 0.112, 0.2283, 0.657], ["O", 0.8696, 0.8144, 0.4125], ["Zr", 0.7397, 0.2522, 0.8004], ["O", 0.4385, 0.2645, 0.3738], ["O", 0.9632, 0.8602, 0.7013], ["Al", 0.254, 0.766, 0.5761], ["O", 0.3926, 0.5585, 0.6839], ["Al", 0.8526, 0.5394, 0.4468], ["O", 0.1054, 0.9154, 0.4606], ["Al", 0.4627, 0.2166, 0.7063], ["O", 0.2513, 0.9182, 0.5486], ["Al", 0.3903, 0.4755, 0.4265], ["Al", 0.5026, 0.7052, 0.6411], ["O", 0.1074, 0.3779, 0.4471], ["Zr", 0.4247, 0.5525, 0.8426], ["Al", 0.692, 0.6038, 0.5603], ["Al", 0.2417, 0.0577, 0.5763], ["O", 0.4949, 0.4446, 0.2668], ["O", 0.227, 0.8172, 0.6424], ["O", 0.8992, 0.9661, 0.5018], ["Zr", 0.7721, 0.4286, 0.6886], ["O", 0.0018, 0.2964, 0.5563], ["O", 0.6953, 0.2618, 0.5511], ["O", 0.8619, 0.7753, 0.5823], ["O", 0.4294, 0.7247, 0.8618], ["O", 0.8023, 0.5055, 0.3751], ["O", 0.3838, 0.3241, 0.7034], ["O", 0.1321, 0.202, 0.308], ["O", 0.313, 0.3495, 0.4757], ["O", 0.6735, 0.5453, 0.7071], ["O", 0.0823, 0.5417, 0.8304], ["O", 0.7995, 0.1369, 0.4702], ["O", 0.3614, 0.6143, 0.4446], ["O", 0.6914, 0.0522, 0.783], ["Al", 0.3893, 0.2793, 0.5183], ["O", 0.6358, 0.8035, 0.6953], ["Zr", 0.6335, 0.1642, 0.4801], ["Zr", 0.7786, 0.7508, 0.7465], ["O", 0.8424, 0.6775, 0.9063], ["O", 0.0177, 0.9013, 0.3279], ["Al", 0.9285, 0.8259, 0.4804], ["Zr", 0.7301, 0.1075, 0.2987], ["O", 0.113, 0.9847, 0.6239], ["O", 0.6114, 0.6185, 0.8056], ["O", 0.0638, 0.6341, 0.5799], ["Zr", 0.8103, 0.0025, 0.4227], ["Al", 0.1331, 0.044, 0.2894], ["H", 0.8622, 0.5846, 0.2288], ["H", 0.0162, 0.0394, 0.2082], ["H", 0.8232, 0.3823, 0.2564], ["H", 0.7325, 0.744, 0.192], ["H", 0.924, 0.7676, 0.9001], ["H", 0.3669, 0.7581, 0.8516], ["H", 0.4813, 0.4067, 0.9183], ["H", 0.2001, 0.4402, 0.923]]}, "structure_after_r2scan": {"lattice_angstrom": [[10.97, 0.0, 0.0], [-5.485, 9.5, 0.0], [0.0, 0.0, 25.402]], "sites_fractional": [["W", 0.181, 0.6892, 0.0644], ["S", 0.8481, 0.3556, 0.0022], ["S", 0.8468, 0.3548, 0.126], ["W", 0.348, 0.0219, 0.0636], ["S", 0.015, 0.6879, 0.0023], ["S", 0.014, 0.6892, 0.126], ["W", 0.1802, 0.1879, 0.0639], ["S", 0.8474, 0.8558, 0.0017], ["S", 0.848, 0.8559, 0.1239], ["W", 0.3477, 0.5218, 0.064], ["S", 0.0141, 0.1892, 0.002], ["S", 0.0134, 0.1874, 0.1259], ["W", 0.5141, 0.8551, 0.0633], ["S", 0.1802, 0.5221, 0.003], ["S", 0.1811, 0.522, 0.126], ["W", 0.5139, 0.3546, 0.0643], ["S", 0.1812, 0.0221, 0.0017], ["S", 0.1816, 0.0215, 0.1252], ["W", 0.68, 0.6878, 0.0631], ["S", 0.3472, 0.3544, 0.0026], ["S", 0.3468, 0.3545, 0.1259], ["W", 0.8468, 0.0227, 0.0634], ["S", 0.5134, 0.6876, 0.0015], ["S", 0.5142, 0.6889, 0.1253], ["W", 0.6807, 0.1886, 0.0637], ["S", 0.3469, 0.8547, 0.0019], ["S", 0.3487, 0.856, 0.1257], ["W", 0.8478, 0.522, 0.064], ["S", 0.5144, 0.189, 0.0019], ["S", 0.5141, 0.1879, 0.1259], ["W", 0.0148, 0.8549, 0.0633], ["S", 0.6805, 0.5202, 0.0024], ["S", 0.6805, 0.5218, 0.1255], ["W", 0.0137, 0.3548, 0.0644], ["S", 0.6805, 0.0223, 0.0015], ["S", 0.68, 0.0215, 0.1253], ["Zr", 0.3521, 0.3075, 0.3138], ["Zr", 0.9085, 0.4277, 0.5625], ["Al", 0.6505, 0.9674, 0.717], ["Zr", 0.1156, 0.0522, 0.6991], ["O", 0.7015, 0.6848, 0.3265], ["O", 0.6477, 0.2474, 0.3438], ["O", 0.7754, 0.5039, 0.5943], ["O", 0.6836, 0.3487, 0.4497], ["Al", 0.8007, 0.8901, 0.5593], ["Al", 0.5205, 0.4772, 0.6726], ["Al", 0.9003, 0.0997, 0.7733], ["O", 0.258, 0.7252, 0.4966], ["O", 0.4088, 0.195, 0.5816], ["Al", 0.3253, 0.8958, 0.699], ["O", 0.8562, 0.3219, 0.2775], ["O", 0.7908, 0.0146, 0.2472], ["O", 0.565, 0.5134, 0.4094], ["Zr", 0.1344, 0.5694, 0.4396], ["Zr", 0.0746, 0.2107, 0.4961], ["O", 0.4984, 0.0273, 0.4163], ["O", 0.0249, 0.6715, 0.4185], ["O", 0.5696, 0.3278, 0.6529], ["O", 0.7137, 0.3594, 0.8543], ["Zr", 0.305, 0.9376, 0.4676], ["O", 0.7957, 0.0064, 0.6011], ["O", 0.0873, 0.1681, 0.7539], ["O", 0.9513, 0.4736, 0.4837], ["O", 0.5241, 0.4649, 0.8888], ["O", 0.1224, 0.4873, 0.7191], ["O", 0.0248, 0.1232, 0.4182], ["Zr", 0.0137, 0.7569, 0.6282], ["O", 0.8387, 0.0967, 0.704], ["O", 0.215, 0.4084, 0.8876], ["O", 0.5029, 0.9621, 0.6911], ["O", 0.5493, 0.4248, 0.5368], ["Zr", 0.4797, 0.7559, 0.5002], ["O", 0.6299, 0.7998, 0.4334], ["Zr", 0.8257, 0.8788, 0.2869], ["O", 0.7958, 0.5222, 0.2549], ["O", 0.5182, 0.9898, 0.2977], ["O", 0.756, 0.952, 0.3446], ["O", 0.6064, 0.2534, 0.7438], ["O", 0.0152, 0.9698, 0.2357], ["O", 0.9559, 0.6162, 0.6859], ["Al", 0.6865, 0.6936, 0.3968], ["O", 0.712, 0.7183, 0.2308], ["O", 0.4053, 0.7251, 0.586], ["O", 0.3056, 0.0517, 0.7067], ["O", 0.8623, 0.3352, 0.6387], ["Zr", 0.4328, 0.064, 0.3477], ["O", 0.2286, 0.7921, 0.7515], ["Zr", 0.7378, 0.5501, 0.8484], ["Al", 0.5918, 0.3254, 0.583], ["O", 0.2662, 0.436, 0.7942], ["O", 0.3064, 0.1038, 0.29], ["O", 0.8571, 0.208, 0.3642], ["Zr", 0.9216, 0.1876, 0.6327], ["O", 0.8494, 0.9233, 0.7854], ["Al", 0.6713, 0.57, 0.2718], ["O", 0.1891, 0.1505, 0.5375], ["O", 0.5051, 0.9442, 0.5067], ["O", 0.2951, 0.4148, 0.3645], ["O", 0.8775, 0.6544, 0.791], ["O", 0.414, 0.1436, 0.4836], ["O", 0.9411, 0.2463, 0.8169], ["O", 0.8057, 0.6285, 0.4912], ["Al", 0.8507, 0.376, 0.346], ["Zr", 0.2218, 0.3861, 0.7144], ["Al", 0.6157, 0.3693, 0.3893], ["O", 0.2415, 0.9226, 0.3848], ["O", 0.8681, 0.4058, 0.7519], ["Zr", 0.0597, 0.6104, 0.761], ["O", 0.6439, 0.7438, 0.5355], ["Al", 0.1059, 0.3964, 0.8321], ["Zr", 0.0727, 0.2937, 0.3704], ["O", 0.5912, 0.5985, 0.617], ["Al", 0.0504, 0.841, 0.395], ["O", 0.0423, 0.4668, 0.3647], ["O", 0.1132, 0.2234, 0.6564], ["O", 0.8667, 0.8101, 0.4164], ["Zr", 0.7428, 0.2496, 0.7984], ["O", 0.4345, 0.2565, 0.3732], ["O", 0.9568, 0.8525, 0.6979], ["Al", 0.2557, 0.759, 0.5755], ["O", 0.3956, 0.5455, 0.6777], ["Al", 0.8481, 0.5302, 0.4456], ["O", 0.0985, 0.9043, 0.4648], ["Al", 0.4599, 0.2169, 0.7066], ["O", 0.2489, 0.9103, 0.5493], ["Al", 0.3864, 0.4674, 0.4255], ["Al", 0.5079, 0.6978, 0.6393], ["O", 0.1031, 0.3716, 0.4468], ["Zr", 0.4259, 0.5479, 0.843], ["Al", 0.6926, 0.6001, 0.5559], ["Al", 0.2425, 0.0518, 0.5766], ["O", 0.5018, 0.4347, 0.2683], ["O", 0.2267, 0.8111, 0.6417], ["O", 0.8987, 0.97, 0.501], ["Zr", 0.774, 0.4297, 0.6882], ["O", 0.9999, 0.2914, 0.5561], ["O", 0.692, 0.2591, 0.5512], ["O", 0.8816, 0.7841, 0.5695], ["O", 0.4243, 0.7148, 0.8664], ["O", 0.7983, 0.4966, 0.3742], ["O", 0.3862, 0.3262, 0.7114], ["O", 0.1273, 0.1939, 0.3081], ["O", 0.3069, 0.3381, 0.4737], ["O", 0.6795, 0.5493, 0.709], ["O", 0.0875, 0.5435, 0.8296], ["O", 0.793, 0.1303, 0.4695], ["O", 0.3578, 0.6057, 0.4444], ["O", 0.6921, 0.0487, 0.7817], ["Al", 0.3841, 0.2708, 0.5176], ["O", 0.6329, 0.8021, 0.6949], ["Zr", 0.6267, 0.1556, 0.4807], ["Zr", 0.7778, 0.7494, 0.7467], ["O", 0.8451, 0.6757, 0.9072], ["O", 0.0097, 0.8936, 0.33], ["Al", 0.9237, 0.8166, 0.4881], ["Zr", 0.7232, 0.0996, 0.3], ["O", 0.1142, 0.9797, 0.6242], ["O", 0.6162, 0.6224, 0.8074], ["O", 0.0654, 0.6269, 0.5793], ["Zr", 0.8084, 0.996, 0.4235], ["Al", 0.127, 0.0347, 0.2915], ["H", 0.888, 0.5966, 0.2454], ["H", 0.0104, 0.0345, 0.2111], ["H", 0.8252, 0.3736, 0.255], ["H", 0.7365, 0.7327, 0.194], ["H", 0.9229, 0.7683, 0.9], ["H", 0.3466, 0.7315, 0.8611], ["H", 0.4814, 0.3854, 0.9121], ["H", 0.1983, 0.4359, 0.9217]]}, "definitions": "The barrier for holes is the channel's valence edge less the insulator's, and that for electrons is the insulator's conduction edge less the channel's. By our own rule, the glass's valence edge passes over one filled level for every 20 anions, which in oxides usually puts it 0.2 to 0.7 eV under the highest, and with nitrogen can put it further. Its conduction edge passes over up to as many empty levels that are spread over fewer than ten atoms.", "run_times": ["r²SCAN and HSE06 on the channel in our DFT code, 2 runs (3 to 12 atoms): 22 to 28 s each on 16 vCPUs (AMD EPYC, Intel Xeon).", "melt, quench and vibrations of the glass with PET-MAD, 6 runs (110 atoms): 1,083 to 4,447 s each on 4 vCPUs (AMD EPYC, Intel Xeon).", "r²SCAN relaxation of the glass in our DFT code, 6 runs (110 atoms): 102 to 348 s each on 16 vCPUs (AMD EPYC, Intel Xeon).", "levels of the glass in our DFT code, once with HSE06 and twice with dielectric-dependent PBE0, 6 runs (110 atoms): 188 to 1,112 s each on 16 vCPUs (AMD EPYC, Intel Xeon).", "melt and quench of the film with PET-MAD, 16 runs (133 atoms): 1,001 to 3,455 s each on 4 vCPUs (AMD EPYC, Intel Xeon).", "relaxation of the sheet on the film with PET-MAD and D3, 16 runs (169 atoms): 273 to 948 s each on 4 vCPUs (AMD EPYC, Intel Xeon).", "r²SCAN+rVV10 relaxation of the stack in our DFT code, 16 runs (169 atoms): 58 to 124 s each on 16 vCPUs (AMD EPYC)."]}